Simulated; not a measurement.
{"fragment": "Co(CH3NC(CH3)NCH2)(Me-amd)", "formula": "CoC8H17N4", "abbreviations": {"Me-amd": "N,N'-dimethylacetamidinate, C4H9N2"}, "face": "CoAl(110)", "about": "Part of a network of reactions for the thermal atomic layer deposition of CoAl on itself. The slab was cut from the crystal at rev-vdW-DF2's lattice (a = 2.839 Å), and is 6.2 Å thick, with its lowest 50% of atoms held and Al and Co outermost. It's the face that NiAl and RhAl have lowest in rev-vdW-DF2, and its surface energy is 5% above that of CoAl's own lowest, (210), at the middle of the film's range of chemical potentials. In rev-vdW-DF2's tests of this slab with Cl, CO and an adatom, a finer k-mesh than the energies' moved an energy of adsorption by up to 0.02 eV (0.8%), a wider cell (where the site was the same) by 0.006 eV (0.3%), and more held layers by 0.04 eV (1.9%), where the percentages are of those energies' mean size. The clean slab has no moment in rev-vdW-DF2, but r²SCAN+rVV10 has a magnetic state that is 41 meV an atom lower, which isn't used.", "method": "Plane-wave PAW DFT. rev-vdW-DF2 made the structures and vibrations, from starts that learned potentials proposed, and r²SCAN+rVV10, optB88-vdW and RPBE are single points on those structures. optB88-vdW is close kin to rev-vdW-DF2, so their agreement shows little, and RPBE has no dispersion, so it binds large fragments too weakly. A star marks what is adsorbed. Each fragment is alone in its cell on a clean face, where a film that grows is crowded and rough. Energies are electronic, with no zero-point energy unless they say so. The slab is Al56Co56, with its lowest 56 atoms held, in a cell of 1.60 nm² by 25 Å, with a dipole correction. Its k-mesh is 2×2 shifted for structures and 2×2 shifted for energies, which are extrapolated from a Gaussian smearing of 0.2 eV. Each energy had a search for lower electronic states. rev-vdW-DF2's also tested for a magnet, and the other methods have spin only where it found one. Free molecules and solids were relaxed in rev-vdW-DF2 too, in cells and meshes of their own, and each method has one cutoff for them and the slab. Atoms count as bonded within 1.22 times the sum of their covalent radii plus 0.1 Å, and hollows of different stacking aren't told apart. Wavenumbers are with the slab held still, so by the reduced mass the stretch of a bond to one of its atoms is too low, by up to about half where that atom is much the lighter.", "search": "The learned potential PET-MAD relaxed 112 starts, which were made by docking it at random sites. It then tried 96 changes to the lowest. Another learned potential relaxed 144 more starts. DFT relaxed 4 of the proposed structures.", "known_errors": ["Against 9 binding energies of H, O and small molecules on Ru, Rh and Ir, derived from measurements, the mean absolute error was 0.33 eV (29% of the mean size) in rev-vdW-DF2, 0.49 (43%) in r²SCAN+rVV10, 0.33 (29%) in optB88-vdW and 0.29 (25%) in RPBE. In rev-vdW-DF2, all of them were too strong. RPBE's error is mostly that of NH₃ and two alkanes, which it binds too weakly or not at all. In rev-vdW-DF2, 7 differences between them of over 0.2 eV (0.61 on average) were 25% off, and 100% had the right sign. So rev-vdW-DF2 missed our pass mark (0.2 eV and 25%, with differences under 50% off and 85% right in sign). Trends between faces are barely tested. No measured case had a halogen, a precursor or a large ligand, or was on Mo or a compound.", "In all 26 whole reactions that were checked against tabulated enthalpies (of metal halides, carbonyls and RuO₄), all four methods put the way from the gaseous precursor to the film too far uphill, by a mean 1.6 to 1.9 eV a molecule (47% to 57% of the mean size). Their spread doesn't show this error, and how it's shared among the steps is unknown.", "A random 75 early fragments were searched again, about three times as hard and from another seed. In rev-vdW-DF2 that found a state over 0.1 eV lower (3% of a mean formation energy) in 6 of them, by at most 0.8 eV. The larger ones among them had had about 50 to 65 starts on PET-MAD, where later ones have 112."], "formation_energy_eV": {"reaction": "Co(solid) + 8 CH4(g) + 4 NH3(g) → Co(CH3NC(CH3)NCH2)(Me-amd)* + 13.5 H2(g)", "rev-vdW-DF2": 7.39, "optB88-vdW": 7.23, "RPBE": 11.55, "range": "4.32 eV, 50% of their mean size (0.16 eV without RPBE)", "signs": "agree"}, "in_rev-vdW-DF2": {"bonded": "Co to 2 Al and 2 Co; C to 1 Al and 2 Co; H to 1 Co; N to 1 Al and 1 Co; N to 1 Al; N to 1 Co", "bonds_to_the_slab_Å": {"Co1–Co(s)": [2.26, 2.61], "Co1–Al(s)": [2.61, 2.71], "C2–Co(s)": [2.05, 2.07], "C2–Al(s)": [2.43], "H4–Co(s)": [1.65], "N5–Al(s)": [2.0], "N5–Co(s)": [2.04], "N20–Al(s)": [2.02], "N26–Co(s)": [1.99]}, "own_bonds_Å": {"C2–H4": 1.22, "C2–N5": 1.42, "N5–C6": 1.39, "C6–C7": 1.5, "Co1–N11": 1.92, "C6–N11": 1.32, "N11–C12": 1.47, "Co1–N20": 2.1, "C16–N20": 1.47, "Co1–C21": 2.14, "N20–C21": 1.36, "C21–C22": 1.5, "Co1–N26": 2.04, "C21–N26": 1.37, "N26–C27": 1.47}, "bader_charge_e": -1.4, "bader_charges_e": {"Co1": 0.4, "C2": -0.08, "N5": -1.31, "C6": 0.94, "C7": 0.01, "N11": -1.11, "C12": 0.32, "C16": 0.31, "N20": -1.28, "C21": 0.8, "C22": 0.03, "N26": -1.05, "C27": 0.31}, "work_function_eV": {"clean": 5.01, "with_it": 3.36}, "d_band_centre_of_the_bonded_atoms_when_clean_eV": -0.72, "moment_of_the_cell_μB": 2.21, "largest_move_of_a_slab_atom_Å": 0.27, "poses_and_their_eV_above_it_on_the_structures_mesh": [["Co to 2 Al and 2 Co; C to 1 Al and 2 Co; H to 1 Co; N to 1 Al and 1 Co; N to 1 Al; N to 1 Co", 0.0], ["Co to 2 Al and 1 Co; C to 1 Co (×3); N to 1 Al and 1 Co; N to 1 Al; N to 1 Co (×2)", 0.15], ["Co to 2 Al and 2 Co; C to 1 Al and 2 Co; H to 1 Co; N to 1 Al and 1 Co (×2)", 0.19], ["Co to 2 Al and 1 Co; C to 1 Al and 2 Co; H to 1 Co; N to 1 Co (×3); C to 1 Co (×2); N to 1 Al", 0.19]], "structure_Å": "Co1 0.00 0.00 1.76; C2 -2.91 3.08 1.45; H3 -3.19 3.75 2.28; H4 -3.76 2.21 1.51; N5 -1.63 2.48 1.55; C6 -0.75 2.63 2.61; C7 -0.69 3.90 3.40; H8 0.29 4.38 3.26; H9 -1.45 4.61 3.05; H10 -0.83 3.71 4.48; N11 0.05 1.60 2.82; C12 1.14 1.77 3.79; H13 1.70 0.83 3.86; H14 1.84 2.56 3.47; H15 0.75 2.03 4.79; C16 1.87 -2.30 2.91; H17 2.75 -2.13 2.28; H18 1.86 -3.37 3.17; H19 1.96 -1.69 3.82; N20 0.67 -1.95 2.13; C21 -0.51 -1.80 2.79; C22 -0.69 -2.28 4.21; H23 -1.65 -2.81 4.31; H24 -0.70 -1.45 4.94; H25 0.11 -2.96 4.49; N26 -1.54 -1.30 2.05; C27 -2.77 -1.03 2.80; H28 -3.45 -1.90 2.78; H29 -3.30 -0.18 2.33; H30 -2.56 -0.74 3.84; Al(s) -1.45 1.24 -0.01; Al(s) 0.83 -1.98 0.12; Co(s) 0.91 0.56 -0.22; Co(s) -1.58 -1.19 0.06; Al(s) -3.92 4.69 -0.07; Co(s) -1.64 3.74 -0.04; Co(s) -3.87 2.21 -0.14"}, "notes_on_the_results": {"doubts": ["It has a moment, but r²SCAN+rVV10 would make the whole slab a magnet. So that method ran without spin, and its energy includes rev-vdW-DF2's change with spin, of -0.13 eV.", "The solid metal has r²SCAN+rVV10's own change with spin, which is larger than rev-vdW-DF2's. So no energy against it is given in that method where the surface takes rev-vdW-DF2's."]}, "run_times": ["a search for a fragment's poses with the learned potential PET-MAD (142 atoms): 1,295 s on 16 vCPUs (Intel Xeon).", "relaxations with a learned potential, and not DFT (142 atoms): 33 s on one shared H100.", "rev-vdW-DF2 relaxation of a slab, 5 runs (112 to 142 atoms): 90 to 2,177 s each on 16 vCPUs (AMD EPYC, Intel Xeon).", "rev-vdW-DF2 single point on a slab, with a search for lower electronic states, 4 runs (112 to 142 atoms): 39 to 2,802 s each on 16 vCPUs (AMD EPYC, Intel Xeon).", "r²SCAN+rVV10 single point on a slab, with a search for lower electronic states, 2 runs (112 to 142 atoms): 229 to 503 s each on 16 vCPUs (AMD EPYC, Intel Xeon).", "optB88-vdW single point on a slab, with a search for lower electronic states, 2 runs (112 to 142 atoms): 59 to 3,773 s each on 16 vCPUs (AMD EPYC, Intel Xeon).", "RPBE single point on a slab, with a search for lower electronic states, 2 runs (112 to 142 atoms): 37 to 1,738 s each on 16 vCPUs (AMD EPYC).", "rev-vdW-DF2 force constants of an adsorbate by finite differences in the DFT code, 5 runs (142 atoms): 1,729 to 6,322 s each on 16 vCPUs (AMD EPYC, Intel Xeon)."]}